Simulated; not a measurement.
{"formula": "CsCoRhSe3", "space_group": "P2_1/m", "property": "relaxed structure and formation energy", "method": {"name": "r²SCAN+rVV10", "program": "dft"}, "notes": ["A learned potential took the relaxation's first steps, and DFT finished it. No distortion of lower symmetry was looked for, except any that an order of spins or orbitals brings, so the crystal may be unstable against one.", "The hull is built from a list of measured and predicted phases of these elements, in the same method. Most of those were relaxed by a learned potential and then loosely by DFT, which in a few left the potential's cell as it was.", "In our tests the cohesive energies of 22 transition metals missed by 0.4 eV per atom on average, and a compound carries its elements' errors in proportion.", "A label such as Se1 counts that element's sites, in the structure's order.", "Our list of phases has no other structure of this formula, so none was compared.", "Its gap is called direct or indirect in the zone of the magnetic cell, which is twice as large as the crystal's primitive cell and folds its bands.", "r²SCAN's large moments can open a gap in a chalcogenide or pnictide of Fe, Co or Ni that is really a metal, as FeSe is, though a real gap may also be over twice as wide.", "r²SCAN+rVV10 can choose the wrong magnetic order, or give one to a crystal that really has none."], "caution": "Some of these results are doubtful; see the notes after them.", "structure": {"cell": {"a": 8.839, "b": 3.797, "c": 9.817, "beta": 115.37}, "sites": [["Cs", "2e", 0.017, 0.25, 0.2633], ["Co", "2e", 0.5186, 0.25, 0.6016], ["Rh", "2e", 0.4773, 0.25, 0.1526], ["Se", "2e", 0.3542, 0.25, 0.8749], ["Se", "2e", 0.6643, 0.25, 0.4384], ["Se", "2e", 0.7208, 0.25, 0.854]], "relaxed_in": "r²SCAN+rVV10", "before_relaxation": {"source": "a calculated one from the Alexandria database", "space_group": "P2_1/m", "cell": {"a": 9.027, "b": 3.835, "c": 9.8, "beta": 115.94}, "sites": [["Cs", "2e", 0.0178, 0.25, 0.2615], ["Co", "2e", 0.5175, 0.25, 0.6014], ["Rh", "2e", 0.4724, 0.25, 0.1563], ["Se", "2e", 0.3576, 0.25, 0.8702], ["Se", "2e", 0.6536, 0.25, 0.4457], ["Se", "2e", 0.7187, 0.25, 0.8514]]}}, "values": {"formation_energy_eV_per_atom": -0.701, "energy_above_hull_meV_per_atom": 12, "cohesive_energy_eV_per_atom": 3.98, "band_gap_eV": 0.65, "gap_is_direct": false, "least_direct_gap_eV": 0.77, "density_g_per_cm3": 5.93, "volume_Å3_per_atom": 24.81, "magnetic_order": "antiferromagnetic", "kind_of_order_is_decided_in_this_method": true, "net_moment_μB_per_formula_unit": 0.0, "dimensions_of_bonding": 3, "is_polar": false, "nearest_neighbours_Å": {"Co–Se": 2.35, "Rh–Se": 2.46, "Cs–Se": 3.52}, "neighbours": {"Cs": "8 Se at 3.52 to 4.15 Å and 2 Cs at 3.80 Å", "Co": "4 Se (1 at 2.35, 2 at 2.41 and 1 at 2.45 Å) and 2 Co at 2.67 Å [CoSe₄ tetrahedron, angles 104 to 113°]", "Rh": "6 Se at 2.46 to 2.58 Å [RhSe₆ octahedron, angles 82 to 99°]", "Se1": "3 Rh (1 at 2.46 and 2 at 2.50 Å) and 2 Cs at 3.52 Å", "Se2": "3 Co (2 at 2.41 and 1 at 2.45 Å), 1 Rh at 2.58 Å and 3 Cs (2 at 3.61 and 1 at 4.15 Å)", "Se3": "1 Co at 2.35 Å, 2 Rh at 2.56 Å and 3 Cs (2 at 3.55 and 1 at 3.74 Å)"}, "shortest_distances_of_other_pairs_Å": {"Co–Rh": 3.06, "Rh–Rh": 3.71}, "lowest_mixture_of_other_formulas": [{"formula": "CsRh5Se8", "space_group": "C2/m", "share_of_atoms": 0.467, "formation_energy_eV_per_atom": -0.628, "structure_is_from": "Alexandria"}, {"formula": "Cs2Co3Se4", "space_group": "Ibam", "share_of_atoms": 0.45, "formation_energy_eV_per_atom": -0.745, "structure_is_by_analogy": true}, {"formula": "Cs2CoSe2", "space_group": "Ibam", "share_of_atoms": 0.083, "formation_energy_eV_per_atom": -1.017, "structure_is_from": "the Materials Project"}], "energy_above_that_mixture_meV_per_atom": 12}, "notes_on_the_results": {"notes": ["Through its 4 Se, Co shares edges with 2 Co and 2 Rh, and corners with 2 Co (Co–Se–Co 104°) and 1 Rh. Through its 6 Se, Rh shares edges with 2 Co and 4 Rh, and a corner with 1 Co. That count leaves out Cs.", "The formation energy is relative to bcc Cs, ferromagnetic fcc Co (lower in r²SCAN+rVV10 than its usual form), fcc Rh and trigonal Se.", "In its magnetic order, a distortion strains the crystal by up to 0.8% and shifts atoms by up to 0.08 Å, which is averaged out in the structure that is given."], "on_the_method": {"known_error": "On compounds with a large volume per atom in our tests, it missed measured formation enthalpies by 0.06 eV per atom and volumes by 1.7% on average. Its competing phases and elements may have used any of our builds. Put on one zero, their energies agreed within 0.13 meV per atom in nine of ten, but about one magnetic run in fifty ended in another state."}}, "run_times": {"relaxation_and_ground_state": ["The learned potential PET-OMat, first guess at the structure, which DFT may not use (12 atoms): 12 s on 4 vCPUs (AMD EPYC).", "r²SCAN+rVV10 single point (12 atoms, 36 k-points, spin-polarised): 44 s on 4 vCPUs (Intel Xeon).", "r²SCAN+rVV10 single point, 16 runs: from 10 s (12 atoms, 180 k-points, spin-polarised, light settings) to 2.2 min (24 atoms, 90 k-points, spin-polarised, light settings) on 16 vCPUs, summing to 11 min.", "r²SCAN+rVV10 relaxation, 3 runs (spin-polarised, 7 steps): from 43 s (12 atoms, 72 k-points) to 51 s (12 atoms, 140 k-points) on 16 vCPUs, summing to 2.4 min.", "r²SCAN+rVV10 single point with band energies, 2 runs (24 atoms, 72 k-points, spin-polarised): 91 s (bands at 59 k-points) and 4.6 min (bands at 156 k-points) on 16 vCPUs (Intel Xeon).", "Together these used 5.2 vCPU-hours."]}}